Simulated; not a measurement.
{"formula": "Ba2IrO4", "space_group": "I4_1/acd", "property": "electric field gradients and quadrupole couplings", "method": {"name": "r²SCAN", "program": "dft", "known_error": "These runs use the DFT code's usual PAW data, as the ground state did."}, "notes": ["The gradients are for atoms at rest. Vzz is the tensor's principal value of largest size. A coupling is the size of eQVzz/h, for the isotope's tabulated quadrupole moment Q (Stone, IAEA, INDC(NDS)-0833, 2021). A site's number counts its element's sites in the structure's order.", "Spin–orbit coupling is left out, which can move the gradients at and beside Ir. In our tests it moved some heavy elements' by next to nothing, and Bi's in Bi₂Se₃ by over half.", "The gradients are those of the magnetic state, whose order, uneven filling of the orbitals or slight distortion can give a site a gradient or an asymmetry that the structure's symmetry forbids. Where it makes a site's atoms differ, the largest is given. An NQR line leaves out the hyperfine field of that order, which would split it.", "The gradient at Ir depends on how its open d shell is filled, which spin–orbit coupling, left out here, can change. In our tests on four salts of Fe with nearly degenerate d orbitals, the splittings were mostly 1.6 to 3 times too large.", "The remaining notes are on the crystal's structure and ground state.", "Without a U, r²SCAN can turn an insulating oxide or halide with moments into a metal.", "The magnetic orders were compared without spin–orbit coupling, which is strong on Ir, and can change which is lowest.", "r²SCAN can give a metal moments that are too large, or that the real one lacks, and can choose the wrong order."], "caution": "Some of these results are doubtful; see the notes after them.", "structure": {"origin_choice": 2, "cell": {"a": 5.668, "c": 26.893}, "sites": [["Ba", "16d", 0, 0.25, 0.052], ["Ir", "8a", 0, 0.25, 0.375], ["O", "16d", 0, 0.25, 0.2983], ["O", "16f", 0.226, 0.476, 0.125]], "relaxed_in": "r²SCAN", "starting_structure": "a guess, made by putting other elements into another crystal's structure, and relaxing or resizing it with learned potentials"}, "values": {"sites": {"Ba": {"Vzz_1e21_V_per_m2": 3.45, "asymmetry": 0.08, "isotope": "137Ba", "quadrupole_coupling_size_MHz": 19.7, "highest_NQR_line_MHz": 9.85}, "Ir": {"Vzz_1e21_V_per_m2": -12.4, "asymmetry": 0.0, "Vzz_axis": "along c (towards a neighbouring O)", "isotope": "191Ir", "quadrupole_coupling_size_MHz": 244, "highest_NQR_line_MHz": 122}, "O1": {"Vzz_1e21_V_per_m2": 9.25, "asymmetry": 0.01, "isotope": "17O", "quadrupole_coupling_size_MHz": 5.73, "highest_NQR_line_MHz": 1.72}, "O2": {"Vzz_1e21_V_per_m2": 13.9, "asymmetry": 0.09, "isotope": "17O", "quadrupole_coupling_size_MHz": 8.62, "highest_NQR_line_MHz": 2.58}}}, "ground_state": {"method": "r²SCAN", "program": "dft", "energy_above_hull_meV_per_atom": 12, "magnetic_order": "ferromagnetic", "kind_of_order_is_decided_in_this_method": false}, "notes_on_the_results": {"notes": ["At Ir, a coarser mesh of k-points changes the gradient by 17%.", "By Löwdin's projections in the DFT code, Ir's d orbitals hold 7.05 electrons, and dxy + dx²−y² − (dxz + dyz)/2 − dz² is −0.04, with z along the axis of Vzz. These counts move charge from anions to cations, so they compare only between sites with like neighbours, and to about 0.03 electron. A positive imbalance makes Vzz more positive, but uneven p orbitals, which aren't counted, often outweigh it.", "The gradient at Ir is less sure than the known error says.", "At Ba, O1 and O2, a coarser mesh of k-points may change the gradient by up to a quarter, or by 0.04 × 10²¹ V/m² where it is small.", "The remaining notes are on the crystal's structure and ground state.", "The magnetic order is undecided, since the lowest states are too close to rank with confidence."]}, "run_times": {"this_property": ["r²SCAN single point with electric field gradients (28 atoms, 243 k-points, spin-polarised): 4.0 min on 4 vCPUs (Intel Xeon).", "r²SCAN single point with electric field gradients on a coarser k-mesh as a check (28 atoms, 128 k-points, spin-polarised): 2.9 min on 4 vCPUs (Intel Xeon).", "r²SCAN single point (28 atoms, 200 k-points, spin-polarised): 72 s on 16 vCPUs (AMD EPYC).", "Together these used 47 vCPU-minutes."]}}